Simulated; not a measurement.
{"formula": "LiTa3O8", "space_group": "C2/c", "property": "dielectric response", "method": {"name": "r²SCAN perturbation theory, at 0 K", "program": "dft", "known_error": "In our tests against measurements, in r²SCAN, electronic permittivities under 5, in transition metals' compounds, were typically 10% off (4 crystals), and static ones from 20 to 40 were 16% off (20, mostly measured at room temperature)."}, "notes": ["The indices and the reflectance, at normal incidence, hold well below the gap and above the vibrations, and the polarisability is by Clausius and Mossotti's relation. A single permittivity is a mean over directions, and the single index and the reflectance follow from the mean electronic permittivity. The principal indices are listed lowest first, and the birefringence is their spread.", "Tensors have x along a and y in the plane of a and b, and a Born tensor is that of the atom at its site's listed position, with a row for each direction of the field. An element's sites are numbered in the structure's order.", "The listed frequencies are harmonic, at Γ and transverse, with each degenerate set given once. Stability away from Γ wasn't calculated.", "The values leave out spin–orbit coupling.", "The remaining notes are on the crystal's structure and ground state.", "In a wide-gap oxide of Ti, V, Nb, Ta, Mo or W, the gap in r²SCAN is typically 0 to 15% below the measured edge of absorption, by our tests."], "caution": "The crystal's structure or ground state is in some doubt; see the notes after the results.", "structure": {"cell": {"a": 9.429, "b": 11.565, "c": 5.045, "beta": 90.94}, "sites": [["Li", "4e", 0, 0.1572, 0.25], ["Ta", "4e", 0, 0.6692, 0.25], ["Ta", "8f", 0.2406, 0.0868, 0.7463], ["O", "8f", 0.1166, 0.3219, 0.0754], ["O", "8f", 0.1167, 0.197, 0.6048], ["O", "8f", 0.1325, 0.4366, 0.5818], ["O", "8f", 0.1461, 0.0491, 0.064]], "relaxed_in": "r²SCAN", "starting_structure": "a measured one from the Crystallography Open Database"}, "values": {"static_permittivity": 26.7, "electronic_permittivity": 4.72, "ionic_permittivity": 21.9, "refractive_index": 2.17, "principal_refractive_indices": [2.129, 2.14, 2.246], "birefringence": 0.117, "reflectance_below_the_gap": 0.137, "electronic_polarisability_Å3_per_formula_unit": 18.2, "static_permittivity_tensor": [[25.1, 0, 2.9], [0, 26.1, 0], [2.9, 0, 28.7]], "electronic_permittivity_tensor": [[4.7, 0, 0.24], [0, 4.58, 0], [0.24, 0, 4.88]], "born_charges_e": [{"site": "Li", "mean": 1.32, "tensor": [[1.44, 0, 0], [0, 1.2, 0], [-0.03, 0, 1.31]]}, {"site": "Ta1", "mean": 7.47, "tensor": [[8.32, 0, 0.15], [0, 7.07, 0], [0.57, 0, 7.02]]}, {"site": "Ta2", "mean": 6.31, "tensor": [[5.65, -0.71, 0.62], [0.23, 6.18, -1.19], [0.48, 1.17, 7.09]]}, {"site": "O1", "mean": -2.71, "tensor": [[-2.93, -0.6, -1.89], [-0.92, -1.83, -0.67], [-1.98, -0.62, -3.37]]}, {"site": "O2", "mean": -2.8, "tensor": [[-3.15, 2.41, -0.32], [2.0, -3.66, 0.28], [-0.35, 0.17, -1.6]]}, {"site": "O3", "mean": -2.73, "tensor": [[-2.76, -1.13, 1.14], [-1.3, -2.49, 0.36], [1.24, 0.24, -2.93]]}, {"site": "O4", "mean": -2.45, "tensor": [[-1.68, 0.26, 0.38], [0.16, -2.33, 1.23], [0.34, 1.44, -3.35]]}], "infrared_active_frequencies_cm-1": [129, 140, 166, 168, 177, 193, 199, 218, 226, 250, 253, 260, 289, 303, 304, 327, 336, 355, 389, 423, 423, 444, 459, 491, 532, 567, 594, 612, 635, 643, 839, 857, 895], "permittivity_that_each_adds": [0.52, 0.69, 1.49, 0.89, 0.37, 0.9, 1.87, 2.55, 0.51, 3.39, 0.1, 1.9, 0.01, 1.37, 0.59, 0.07, 0.56, 0.13, 0.06, 0.15, 0.12, 0.17, 0.54, 0.56, 0.17, 0.71, 1.1, 0.0, 0.39, 0.0, 0.03, 0.0, 0.01], "other_optical_frequencies_cm-1": [63, 76, 100, 101, 132, 132, 176, 177, 181, 193, 204, 249, 261, 283, 285, 295, 329, 341, 376, 383, 400, 417, 424, 433, 443, 466, 479, 529, 562, 580, 626, 650, 680, 693, 832, 913], "highest_polar_longitudinal_frequency_cm-1": 907}, "ground_state": {"method": "r²SCAN", "program": "dft", "energy_above_hull_meV_per_atom": 0, "magnetic_order": "none"}, "notes_on_the_results": {"notes": ["Of the 21.9 that the ions add to the mean permittivity, 3.39 comes from the vibration at 250 cm⁻¹ (kinetic energy 72% O, 15% Li and 14% Ta), 2.55 from that at 218 cm⁻¹ (85% O and 13% Ta) and 1.90 from that at 260 cm⁻¹ (71% Li and 24% O). The lowest vibration that adds 0.1 or more is at 129 cm⁻¹ (90% Ta), and adds 0.52. The polar vibrations' mean frequency, weighted by what each adds and taken over inverse squares, is 227 cm⁻¹.", "The lowest optical vibration's kinetic energy is 94% Ta, and the highest one's 98% O.", "The structure's symmetry forbids piezoelectricity.", "The remaining notes are on the crystal's structure and ground state.", "The crystal's relaxation moved far from the starting structure.", "Learned potentials relaxed some other structures of this formula and put them higher, and DFT didn't calculate them, so one may still be lower."]}, "run_times": {"this_property": ["r²SCAN DFPT Γ-point phonons, permittivity and Born charges with their ground state (24 atoms, 36 k-points, 288-point k-mesh for the field's response in a reduced basis): 20 min on 16 vCPUs (AMD EPYC)."]}}